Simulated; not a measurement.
{"film": "amorphous Ga–Zn oxide (Ga:Zn = 1:5)", "defect": "a proton", "series": "Protons in whole cells of amorphous In–Ga–Zn oxides, from film to film", "method": "Plane-wave PAW DFT in our DFT code, at the one k-point (¼, ¼, ¼) and at the film's own fixed lattice. r²SCAN found the structures, with the middle of a smooth cutoff at 330 eV in the searches and then at 540 eV. HSE06, DD-PBE0 and HISS are single points at those structures, at 510 eV. DD-PBE0 has 1/ε∞ = 0.288 of exact exchange, by the film's calculated ε∞, and HISS is a double range-separated hybrid. An even number of electrons was relaxed without spin, and then tested for a lower magnetic state in r²SCAN, but not in the hybrids. \"HSE06, relaxed\" has each structure converged again in HSE06. The search alone was at the k-point (½, ½, ½). A site is named by the metals about its O in the perfect film. The proton was relaxed from three starts on every O, and from more on the lower ones, with no anneal of the film. The hydride was relaxed in holes throughout the cell, and again about the lowest. A minimum or a hop wasn't kept if its atoms that move over 0.5 Å are 20 or more, and form a chain across the cell, and so join their own images. A glass can relax for good when it's disturbed. So at low or limiting minima the defect was undone and the film relaxed, and any gain of over 0.05 eV was added back there, and at each minimum that is nearer to that film than to the first. That test can miss a gain, so a low site may still owe some of its depth to one. It can also find a gain that a form hadn't taken, which puts that form too high. At −1, H was also searched throughout the cell as a hydroxyl beside two electrons that metals trap, mostly by drawing two metals together as the O between them made way. That search was at (¼, ¼, ¼), and passed over any form whose undoing left the glass itself lower. Each such form has its own correction for images. It had no hops, so how fast it arises is unknown. Hops between those minima were then tried in rounds, the likeliest to carry the flow first, by nudged elastic bands or from guessed saddles, and each saddle was converged and relaxed down both sides. It gets the lesser of their gains, and lies no lower than either. A converged elastic band also joins its own ends, at its top, and a low one that failed to was run longer, with twice the images. A band can step over a narrow saddle or a gain, or pass through a minimum or a hop that spans the cell, and so may join its ends too low. The search paired only minima whose O lie within 3.5 Å in the perfect film, and tried at most two hops between two O. But the film can shift two O together, so a last stage also allowed pairs whose O lie further apart, and any hop that was guessed to be low. It tried those that were likely to lower the way across, in up to six rounds. The long-range barrier is the top of the lowest way that was found from a site to its own periodic image, over the cell's lowest site, without the zero-point energy. The diffusivity D is that of one defect in equilibrium on the whole periodic network, as the mean of three axes. The search aims at the lowest way in any direction, so D is often that of one channel, which repeats from cell to cell. Rates are from harmonic transition-state theory with quantum modes and no thermal expansion, times Skodje and Truhlar's tunnelling factor for a parabolic barrier. A prefactor is one saddle's rate divided by exp(−barrier/kT), so it includes the zero-point energy, which the barrier leaves out. Every method's rate has r²SCAN's prefactor, in which any other mode within 15 cm⁻¹ of zero counts as 15. The modes are the whole cell's, at the search's settings. A site's share of the time includes its vibrations' free energy, and a rate from the lowest site counts only for that site's share. Only the sites and saddles that matter most were converged at 540 eV, and have their own hybrids and modes. The rest keep the search's energies, moved as those moved on average, though a hybrid can reorder them by a few tenths of an eV. A linear fit of ours, of the hybrids' energies to interatomic distances, then picked any further minima of charge +1 that a hybrid might put under the lowest, and up to three of those were converged too. One was passed over if it lay in another relaxed film, or if its own or a neighbour's undoing showed a gain in r²SCAN, or by that fit one of over half its depth in a hybrid. No value is the fit's. It also picked saddles to converge, where their assumed heights made a hybrid's way across seem too low or too high. A step's free energy is never taken as lower than that of either end. Where unconverged minima more than halved D in that way, the weightiest were converged too. A missed hop would make D too low, and a missed deeper site too high. A real film also has rarer and deeper sites than one cell, and other defects that trap, so fewer defects should move more slowly there. A formation energy has the Fermi level at the same method's conduction edge, with the atoms at rest, counts O from ½O₂ and H from ½H₂, and has Kumagai and Oba's correction for a charge's images, as the mean over the cell's converged structures at that charge. The level is the Fermi level at which the lowest forms that were found at the two charges tie, wherever they lie in the cell. It's counted from that edge, so one in the gap is negative. D at the edge is for the Fermi level at the conduction edge, if the proton freely becomes the cell's lowest hydride or, where that was searched, its lowest hydroxyl beside two trapped electrons, which are assumed not to move. It counts H's own three modes in each. A hydride can in fact hop, which may raise it by several decades where the (+1/−1) level is in the gap, while a lower form at −1 would lower it. In, Ga and Zn count as bonded to O within 2.65, 2.35 and 2.5 Å, and to H within 2.45, 2.2 and 2.25. A bond to O is broken or made if it passes that by 0.15 Å on both sides.", "film's_making": "The film is modelled by 7 cubic, periodic and stoichiometric cells of 150 atoms, with no surface and no hydrogen of their own. A learned potential cooled each from a melt, at 30 K/ps from 1,900 to 700 K, at no pressure. Most compositions were cooled more slowly, but those like this one then tend to crystallise. 1 more of this film's cells was dropped for beginning to crystallise. r²SCAN relaxed the cells to zero pressure, though a cube keeps a shear stress of about 1 GPa, and aged them: it put a vacancy (neutral, and +2) or a proton at each O, or a hydride beside each metal atom, relaxed, undid that and relaxed again, and kept any form that was over 0.04 eV lower with no O–O or metal–metal bond. A wider search can still find lower ones. A sputtered or ALD film isn't made so, and its structure may differ.", "known_errors": "In six cells of different compositions, r²SCAN's search went on with more starts at every O and about 70% more hops, but within its limits on which minima it pairs. That moved the barrier by at most 0.04 eV (3%), and D at 300 °C by at most 0.4 of a decade. An anneal by a learned potential, of 32 ps at up to 900 K, then led to a deeper site in two, by 0.12 and 0.18 eV (9 and 15% of the barrier, and about a decade in D), or in all six, by up to 0.5, if changes that span the cell count. In 14 cells the lowest site and the two weightiest saddles were converged again in a cell eight times as large, in r²SCAN at the lower cutoff and with no new search. The heights of 27 saddles moved by 0.12 eV (root mean square; 9% of the mean barrier), and by up to 0.3, while 1 didn't converge. None of those cells was of lowered density. Some of a site's depth in a hybrid may be a gain of the film's that r²SCAN lacks. The remaining tests were of single hops in such films. At the full cutoff and with opposite finite differences, 12 hops' r²SCAN prefactors moved by 0.08 of a decade (root mean square; 20%), but the harmonic approximation itself wasn't tested. At the same structures, 31 r²SCAN barriers differed in VASP by 0.05 eV (root mean square; 6%). Against the RPA at the same structures, 36 barriers of defects with H were on average 12% lower in r²SCAN, and 7 to 8% in HSE06 and DD-PBE0, while HISS's scattered by 12%. For 24 of bare vacancies, the root mean square difference was 5% in HSE06 and DD-PBE0, 10% in r²SCAN and 14% in HISS.", "lab_check": "For H⁺ in crystalline In₂O₃, HSE06's diffusivity at 450 °C was 6 times the measured one, within our bar of 30 times, but its activation energy was 44% (0.21 eV) too high, which misses our bar of 25%. In amorphous InGaZnO₄, HSE06's diffusivity (a geometric mean of eight cells) was off from four measured ones by a factor of 12 (from the logarithms' root mean square), within the bar of 30, being about 12 times too low at 100 °C and 19 times too high at 400. Its activation energy was 54% (0.44 eV) over the slope through those four, which misses the bar of 25%, and the other methods' were 46 to 68% over. The search was widened after the first comparison, in which HSE06 had a factor of 14 and 61%. The four are from one study, by way of a later paper's figure, of films rich in H whose ratio we took to be 1:1:1, and don't lie on one line: deuterium's slope up to 200 °C is 0.89 eV, and H's from 300 °C is 1.29. In crystalline ZnO, where we set no bar as measured slopes disagree, HSE06's diffusivity at 300 °C was about 85 times two measured ones, which traps may lower. Models of films' anneals and transistors' drift that were built on like calculations have missed their tests against measurements.", "cell": {"name": "cell 7", "atoms": "Ga12 Zn60 O78", "side_Å": 12.29, "film's_density_g/cm³": 5.27, "defects_per_cm³": "5e+20"}, "search": "360 relaxations and 430 tried hops (30 of them in the last stage) gave 371 minima and 307 saddles that were kept. Of those, 4 sites and 14 tops were converged at 540 eV and kept, which in r²SCAN at 300 °C have 99% of the defect's time and 80% of the resistance. The main ones are given.", "lowest_sites": [{"site": "O 114 (Zn4)", "hydrogen": [{"nearest_O_Å": 0.993, "next_O_Å": 1.63, "between_those_O_Å": 2.62, "nearest_O's_metals": "Zn at 1.99 Å (4 O), Zn at 1.99 Å (4 O), Zn at 2.11 Å (4 O)", "Bader_charge_e": 0.61}], "film's_change": {"furthest_move": "Zn by 0.96 Å", "move_over_0.5_Å": "3 Zn and 2 O", "bonds_broken": "3 Zn–O", "bonds_made": "6 Zn–O"}, "over_the_lowest_eV": {"r²SCAN": 0.0, "HSE06": 0.02, "DD-PBE0": 0.03, "HISS": 0.06, "HSE06, relaxed": 0.02}, "share_of_the_defect's_time_in_r²SCAN": {"100 °C": "30%", "400 °C": "24%"}}, {"site": "O 114 (Zn4)", "hydrogen": [{"nearest_O_Å": 1.0, "next_O_Å": 1.59, "between_those_O_Å": 2.58, "nearest_O's_metals": "Zn at 1.98 Å (4 O), Zn at 1.99 Å (4 O), Zn at 2.09 Å (4 O)", "Bader_charge_e": 0.61}], "film's_change": {"furthest_move": "Zn by 0.74 Å", "move_over_0.5_Å": "1 Zn", "bonds_broken": "2 Zn–O", "bonds_made": "2 Zn–O"}, "over_the_lowest_eV": {"r²SCAN": 0.01, "HSE06": 0.0, "DD-PBE0": 0.0, "HISS": 0.0, "HSE06, relaxed": 0.0}, "share_of_the_defect's_time_in_r²SCAN": {"100 °C": "27%", "400 °C": "30%"}}, {"site": "O 114 (Zn4)", "hydrogen": [{"nearest_O_Å": 1.004, "next_O_Å": 1.57, "between_those_O_Å": 2.57, "nearest_O's_metals": "Zn at 1.98 Å (4 O), Zn at 1.98 Å (4 O), Zn at 2.10 Å (4 O)", "Bader_charge_e": 0.61}], "film's_change": {"furthest_move": "Zn by 0.73 Å", "move_over_0.5_Å": "1 Zn", "bonds_broken": "1 Zn–O", "bonds_made": "1 Zn–O"}, "over_the_lowest_eV": {"r²SCAN": 0.01, "HSE06": 0.0, "DD-PBE0": 0.01, "HISS": 0.07, "HSE06, relaxed": 0.0}, "share_of_the_defect's_time_in_r²SCAN": {"100 °C": "42%", "400 °C": "38%"}}], "lowest_way_across_in_r²SCAN": {"steps": 26, "sites": "O 108 (GaZn2), O 87 (Zn3), O 120 (Zn4), O 75 (Zn4), O 92 (GaZn3), O 74 (Zn3), O 123 (Zn5), O 98 (Zn4), O 100 (Zn3), O 108 (GaZn2)"}, "limiting_steps": [{"step": "the proton moves to another O", "top": "a saddle", "sites": ["Zn4", "GaZn2"], "H_moves_Å": 2.64, "film's_change": {"furthest_move": "O by 1.62 Å", "move_over_0.5_Å": "2 O and 1 Zn", "bonds_broken": "2 Zn–O", "bonds_made": "3 Zn–O"}, "hydrogen": [{"nearest_O_Å": 1.176, "next_O_Å": 1.32, "between_those_O_Å": 2.46, "nearest_O's_metals": "Ga at 1.83 Å (4 O), Zn at 1.91 Å (4 O)", "Bader_charge_e": 0.63}], "atoms_within_3.5_Å_of_the_moving_H_xyz": "H 0.00 0.00 0.00; O -0.99 0.61 -0.19; O 1.26 -0.39 -0.06; Zn 0.03 1.49 -1.56; O -0.02 1.36 2.33; Ga -2.67 0.11 -0.71; O 0.49 -0.08 -2.73; Zn 1.82 -1.14 -1.84; Zn 2.71 1.02 -0.54; Zn 2.29 -1.41 1.28; Zn -0.89 -1.40 -2.60; Ga 1.52 0.60 2.95; O 1.78 2.16 -1.92; O 1.26 -1.25 2.96; O -1.20 -2.94 -1.40", "imaginary_wavenumber_cm⁻¹": 994, "over_the_lowest_site_eV": {"r²SCAN": 1.39, "HSE06": 1.49, "DD-PBE0": 1.54, "HISS": 1.7, "HSE06, relaxed": 1.49}, "prefactor_from_r²SCAN's_lowest_site_THz": {"100 °C": 8500.0, "200 °C": 2900.0, "300 °C": 1500.0, "400 °C": 1000.0}, "share_of_the_network's_resistance_in_r²SCAN": {"100 °C": "31%", "400 °C": "9%"}}, {"step": "the proton moves to another O", "top": "a saddle", "sites": ["Zn3", "GaZn3"], "H_moves_Å": 2.13, "film's_change": {"furthest_move": "Zn by 0.71 Å", "move_over_0.5_Å": "1 Zn", "bonds_broken": "1 Zn–O", "bonds_made": "1 Zn–O"}, "hydrogen": [{"nearest_O_Å": 1.234, "next_O_Å": 1.29, "between_those_O_Å": 2.53, "nearest_O's_metals": "Zn at 1.96 Å (4 O), Zn at 1.96 Å (3 O), Zn at 2.00 Å (4 O)", "Bader_charge_e": 0.62}], "atoms_within_3.5_Å_of_the_moving_H_xyz": "H 0.00 0.00 0.00; O -0.44 -1.03 0.53; O 0.50 1.09 -0.49; Zn 1.20 -1.97 -0.01; Zn -1.03 -0.11 2.21; Zn -1.21 2.20 -0.23; O 1.58 -1.10 -1.70; Ga 1.18 0.64 -2.20; O -2.11 1.08 1.12; O 2.16 -0.99 1.56; Zn -1.56 -2.60 0.87; Zn 1.56 2.83 0.08; O 0.35 0.83 3.16; Zn 3.29 0.23 0.52; Zn -3.29 -0.37 0.49; O -0.20 0.94 -3.36", "imaginary_wavenumber_cm⁻¹": 1232, "over_the_lowest_site_eV": {"r²SCAN": 1.42, "HSE06": 1.57, "DD-PBE0": 1.63, "HISS": 1.88, "HSE06, relaxed": 1.57}, "prefactor_from_r²SCAN's_lowest_site_THz": {"100 °C": 15000.0, "200 °C": 3200.0, "300 °C": 1400.0, "400 °C": 830.0}, "share_of_the_network's_resistance_in_r²SCAN": {"100 °C": "26%", "400 °C": "15%"}}, {"step": "the proton turns on its O", "top": "a saddle", "sites": ["GaZn2"], "H_moves_Å": 2.56, "film's_change": {"furthest_move": "O by 0.78 Å", "move_over_0.5_Å": "3 O"}, "hydrogen": [{"nearest_O_Å": 0.976, "next_O_Å": 1.98, "between_those_O_Å": 2.6, "nearest_O's_metals": "Ga at 1.98 Å (4 O), Zn at 2.07 Å (4 O), Zn at 2.34 Å (5 O)", "Bader_charge_e": 0.58}], "atoms_within_3.5_Å_of_the_moving_H_xyz": "H 0.00 0.00 0.00; O -0.75 -0.63 0.02; O 0.23 1.29 1.48; Zn 0.67 -1.66 -1.08; Ga -1.48 0.52 1.45; O 2.36 -0.72 -0.33; Ga 0.75 2.63 0.28; O 1.09 2.05 -1.49; O 0.55 -0.86 -2.83; Zn 2.60 0.79 -1.57; O -1.62 1.48 -2.33; Zn 0.04 1.03 -3.06; O -2.67 1.74 0.77; Zn -2.36 -2.32 -0.14; Zn 1.00 0.77 3.19; Zn -1.95 2.69 -0.91; Zn 2.81 -1.48 1.43; O -2.14 -0.63 2.68", "imaginary_wavenumber_cm⁻¹": 352, "over_the_lowest_site_eV": {"r²SCAN": 1.3, "HSE06": 1.36, "DD-PBE0": 1.38, "HISS": 1.54, "HSE06, relaxed": 1.36}, "prefactor_from_r²SCAN's_lowest_site_THz": {"100 °C": 97.0, "200 °C": 83.0, "300 °C": 77.0, "400 °C": 75.0}, "share_of_the_network's_resistance_in_r²SCAN": {"100 °C": "15%", "400 °C": "16%"}, "sets_the_barrier_in": ["r²SCAN", "HSE06", "HSE06, relaxed"]}, {"step": "the proton moves to another O", "top": "a saddle", "sites": ["Zn3", "Zn5"], "H_moves_Å": 2.35, "film's_change": {"furthest_move": "Zn by 0.50 Å", "bonds_broken": "1 Zn–O", "bonds_made": "1 Zn–O"}, "hydrogen": [{"nearest_O_Å": 1.181, "next_O_Å": 1.27, "between_those_O_Å": 2.41, "nearest_O's_metals": "Zn at 1.94 Å (4 O), Zn at 2.11 Å (4 O), Zn at 2.27 Å (5 O), Zn at 2.40 Å (4 O)", "Bader_charge_e": 0.6}], "atoms_within_3.5_Å_of_the_moving_H_xyz": "H 0.00 0.00 0.00; O -0.36 -0.35 1.07; O 0.03 0.64 -1.10; Zn -1.76 0.77 -0.31; Zn 1.40 1.26 1.26; Zn 1.91 -1.61 0.16; O 2.62 0.20 0.24; Zn 0.31 -0.57 -2.64; Zn -0.56 -2.14 1.78; Zn 0.51 2.61 -1.33; O 1.47 -1.93 -1.73; Zn -1.23 0.71 2.66; O 0.73 2.99 0.56; O -2.23 1.80 1.33; O -3.12 -0.59 -0.80; O 0.55 1.42 2.97; Zn 2.86 1.02 -1.57; O 1.20 -2.89 1.44", "imaginary_wavenumber_cm⁻¹": 957, "over_the_lowest_site_eV": {"r²SCAN": 1.25, "HSE06": 1.33, "DD-PBE0": 1.39, "HISS": 1.63, "HSE06, relaxed": 1.34}, "prefactor_from_r²SCAN's_lowest_site_THz": {"100 °C": 2600.0, "200 °C": 840.0, "300 °C": 430.0, "400 °C": 280.0}, "share_of_the_network's_resistance_in_r²SCAN": {"100 °C": "0%", "400 °C": "3%"}, "sets_the_barrier_in": ["DD-PBE0", "HISS"]}], "long-range_barrier_eV": {"r²SCAN": 1.3, "HSE06": 1.36, "DD-PBE0": 1.39, "HISS": 1.63, "HSE06, relaxed": 1.36}, "its_range_across_methods": {"eV": 0.33, "percent_of_their_mean": 23}, "that_barrier_plus_the_lowest_site's_formation_energy_eV": {"r²SCAN": 0.12, "HSE06": 0.36, "DD-PBE0": 0.81, "HISS": 0.81, "HSE06, relaxed": 0.39}, "level_(+1/−1)_between_the_lowest_forms,_with_H⁻_alone_at_−1,_from_the_conduction_edge_eV": {"r²SCAN": 0.86, "HSE06": 0.65, "DD-PBE0": 0.19, "HISS": 0.26, "HSE06, relaxed": 0.63}, "that_level_with_the_lower_of_H⁻_and_a_hydroxyl_beside_two_trapped_electrons_eV": {"r²SCAN": 0.66, "HSE06": 0.46, "DD-PBE0": 0.04, "HISS": 0.22, "HSE06, relaxed": 0.44}, "methods_agree_on_that_one's_sign": true, "note_on_it": "In r²SCAN it rests on a shallow trap, whose electrons the band may take in a larger cell.", "diffusivity": {"100 °C": {"log10_of_D_in_cm²/s": {"r²SCAN": -17.4, "HSE06": -18.8, "DD-PBE0": -19.3, "HISS": -21.3, "HSE06, relaxed": -18.9}, "range_in_decades": 3.9, "log10_of_D_at_the_edge": "the same", "proton's_over_deuteron's_in_r²SCAN": 3.0}, "200 °C": {"log10_of_D_in_cm²/s": {"r²SCAN": -13.9, "HSE06": -15.1, "DD-PBE0": -15.4, "HISS": -17.0, "HSE06, relaxed": -15.1}, "range_in_decades": 3.1, "log10_of_D_at_the_edge": {"r²SCAN": -13.9, "HSE06": -15.1, "DD-PBE0": -15.5, "HISS": -17.0, "HSE06, relaxed": -15.1}, "proton's_over_deuteron's_in_r²SCAN": 2.0}, "300 °C": {"log10_of_D_in_cm²/s": {"r²SCAN": -11.7, "HSE06": -12.6, "DD-PBE0": -12.9, "HISS": -14.2, "HSE06, relaxed": -12.6}, "range_in_decades": 2.6, "log10_of_D_at_the_edge": {"r²SCAN": -11.7, "HSE06": -12.6, "HISS": -14.2, "HSE06, relaxed": -12.6}, "proton's_over_deuteron's_in_r²SCAN": 1.7}, "400 °C": {"log10_of_D_in_cm²/s": {"r²SCAN": -10.1, "HSE06": -10.8, "DD-PBE0": -11.1, "HISS": -12.2, "HSE06, relaxed": -10.9}, "range_in_decades": 2.2, "log10_of_D_at_the_edge": {"r²SCAN": -10.1, "HSE06": -10.8, "DD-PBE0": -11.2, "HISS": -12.2, "HSE06, relaxed": -10.9}, "proton's_over_deuteron's_in_r²SCAN": 1.5}}, "Arrhenius_fit_of_D": {"activation_energy_eV": {"r²SCAN": 1.22, "HSE06": 1.33, "DD-PBE0": 1.35, "HISS": 1.5, "HSE06, relaxed": 1.33}, "log10_of_D0_in_cm²/s": {"r²SCAN": -0.9, "HSE06": -0.9, "DD-PBE0": -1.0, "HISS": -1.0, "HSE06, relaxed": -0.9}}, "notes": ["The defect was undone at 63 minima of charge +1, and gains of up to 0.43 eV were added back at 63 of all 371."], "run_times": ["rough r²SCAN relaxations of a search, in our DFT code, 57 runs (150 atoms): 7 to 23 s each on one H200.", "rough r²SCAN searches for saddles, from guesses or nudged elastic bands, with their descents, in our DFT code, 132 runs (151 atoms): 17 to 124 s each on one H200.", "rough r²SCAN relaxations of a search, in our DFT code, 2 runs (150 atoms): 8 to 10 s each on one H100.", "rough r²SCAN searches for saddles, from guesses or nudged elastic bands, with their descents, in our DFT code, 2 runs (151 atoms): 42 to 58 s each on one H100.", "rough r²SCAN nudged elastic bands with twice the images, and their saddles and descents, in our DFT code, 3 runs (151 atoms): 41 to 55 s each on one H200.", "rough r²SCAN searches for saddles, from guesses or nudged elastic bands, with their descents, in our DFT code, 30 runs (151 atoms): 107 to 2,211 s each on 8 vCPUs (AMD EPYC, Intel Xeon).", "rough r²SCAN nudged elastic bands with twice the images, and their saddles and descents, in our DFT code (151 atoms): 1,614 s on 8 vCPUs (Intel Xeon).", "rough r²SCAN relaxations of a search, in our DFT code, 10 runs (150 atoms): 69 to 339 s each on 8 vCPUs (AMD EPYC, Intel Xeon).", "r²SCAN relaxation and single point, in our DFT code, 4 runs (151 atoms): 11 to 13 s each on one H200.", "single points in HSE06, DD-PBE0, HISS, with the search for lower states, in our DFT code, 12 runs (151 atoms): 32 to 46 s each on one H200.", "HSE06 relaxation and single point, in our DFT code, 4 runs (151 atoms): 18 to 23 s each on one H200.", "the whole cell's rough r²SCAN force constants, by finite differences, in our DFT code, 13 runs (151 atoms): 88 to 132 s each on one H200.", "r²SCAN saddle search and single point, in our DFT code, 9 runs (151 atoms): 11 to 15 s each on one H200.", "single points in HSE06, DD-PBE0, HISS, with the search for lower states, in our DFT code, 6 runs (151 atoms): 36 to 41 s each on one H100.", "HSE06 saddle search and single point, in our DFT code, 9 runs (151 atoms): 20 to 30 s each on one H200.", "the molecule H₂ in each method, in our DFT code (2 atoms): 46 s on one H200.", "r²SCAN saddle search and single point, in our DFT code, 5 runs (151 atoms): 212 to 361 s each on 8 vCPUs (AMD EPYC, Intel Xeon).", "HSE06 saddle search and single point, in our DFT code, 5 runs (151 atoms): 23 to 29 s each on one H100.", "the whole cell's rough r²SCAN force constants, by finite differences, in our DFT code, 5 runs (151 atoms): 108 to 119 s each on one H100."]}